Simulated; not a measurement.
{"formula": "K2CuVS4", "space_group": "Fddd", "property": "Seebeck coefficient against doping and temperature", "of": {"carriers": "holes"}, "method": {"name": "Boltzmann equation at a constant relaxation time, on HSE06's bands with spin–orbit coupling, as our own script fitted them to its levels and r²SCAN's", "program": "The DFT code and BoltzTraP2 26.3.1", "known_error": "In our only tests with gaps over 1 eV in r²SCAN, on three oxides and TiCoSb, whose gaps reach 2.2 eV, it fell short of all 14 measured coefficients, typically by a third. Our checks add no k-points between the lines that a note describes, so a value can occasionally be off by several times what they show, above all where many bands cross near an edge, as in a supercell."}, "notes": ["Each mass is that of one parabolic band with as many holes and the same conductivity or Seebeck coefficient.", "While one sign of carrier conducts, the coefficient depends on how the relaxation time changes with energy, and not on its length. The second set of values has scattering in proportion to the density of states, which in doped crystals missed measurements by more, nearly always falling short, and sometimes had the wrong sign.", "Doping only moves the Fermi level in the static crystal's bands, which is crude at 10²¹ per cm³. Phonon drag and polarons are left out, and whether the crystal can be so doped or so heated isn't calculated.", "The remaining notes are on the crystal's structure and ground state.", "r²SCAN+rVV10 puts Cu's and Ag's filled d levels too high, so such a compound's gap is typically 0.6 to 1.1 eV too narrow, and can close."], "caution": "Some of these results are doubtful; see the notes after them.", "structure": {"origin_choice": 2, "cell": {"a": 5.378, "b": 12.738, "c": 22.366}, "sites": [["K", "16g", 0.125, 0.125, 0.4454], ["Cu", "8a", 0.125, 0.125, 0.125], ["V", "8b", 0.125, 0.125, 0.625], ["S", "32h", 0.1068, 0.2762, 0.9306]], "relaxed_in": "r²SCAN+rVV10", "starting_structure": "a calculated one from the Materials Project"}, "values": {"net_doping_per_cm3": [1e+18, 1e+19, 1e+20, 1e+21], "seebeck_coefficient_microvolt_per_K": {"300 K": [663, 465, 270, 100], "600 K": [745, 546, 349, 161], "900 K": [787, 588, 390, 196]}, "seebeck_coefficient_with_scattering_by_density_of_states_microvolt_per_K": {"300 K": [618, 420, 226, 79], "600 K": [709, 511, 314, 135], "900 K": [758, 559, 362, 172]}, "seebeck_coefficient_by_axis_microvolt_per_K": {"a": {"300 K": [671, 473, 279, 111], "600 K": [755, 557, 360, 169], "900 K": [795, 597, 399, 203]}, "b": {"300 K": [641, 443, 244, 49], "600 K": [700, 502, 304, 113], "900 K": [740, 542, 344, 151]}, "c": {"300 K": [630, 432, 235, 57], "600 K": [701, 503, 305, 119], "900 K": [747, 548, 351, 160]}}, "conductivity_over_relaxation_time_1e18_per_ohm_m_s": {"300 K": [0.017, 0.17, 1.7, 14], "600 K": [0.015, 0.15, 1.4, 13], "900 K": [0.013, 0.13, 1.3, 12]}, "conductivity_over_relaxation_time_by_axis_1e18_per_ohm_m_s": {"a": {"300 K": [0.038, 0.38, 3.7, 35], "600 K": [0.035, 0.35, 3.5, 34], "900 K": [0.033, 0.33, 3.3, 32]}, "b": {"300 K": [0.011, 0.11, 1.0, 6.6], "600 K": [0.0069, 0.069, 0.67, 5.0], "900 K": [0.005, 0.05, 0.49, 4.0]}, "c": {"300 K": [0.0027, 0.026, 0.25, 1.5], "600 K": [0.0017, 0.017, 0.16, 1.2], "900 K": [0.0012, 0.012, 0.12, 0.99]}}, "fermi_level_below_the_valence_band_top_eV": {"300 K": [-0.14, -0.08, -0.02, 0.08], "600 K": [-0.33, -0.21, -0.09, 0.06], "900 K": [-0.54, -0.36, -0.18, 0.02]}, "conductivity_mass_in_electron_masses": {"300 K": [1.7, 1.7, 1.7, 1.9], "600 K": [1.9, 1.9, 2.0, 2.1], "900 K": [2.2, 2.2, 2.2, 2.3]}, "seebeck_mass_in_electron_masses": {"300 K": [3.7, 3.7, 3.7, 3.6], "600 K": [3.5, 3.5, 3.5, 3.4], "900 K": [3.2, 3.2, 3.2, 3.1]}, "highest_power_factor_over_relaxation_time_1e10_W_per_m_K2_s": {"300 K": 16, "600 K": 35, "900 K": 47}, "doping_at_that_power_factor_per_cm3": {"300 K": 4e+20, "600 K": 1e+21, "900 K": 1e+21}, "seebeck_coefficient_at_that_power_factor_microvolt_per_K": {"300 K": 156, "600 K": 164, "900 K": 196}, "gap_of_these_bands_eV": 2.29}, "ground_state": {"method": "r²SCAN+rVV10", "program": "dft", "energy_above_hull_meV_per_atom": 0, "magnetic_order": "none"}, "notes_on_the_results": {"notes": ["The bands are r²SCAN's, corrected by a fit to HSE06's own levels at 48 k-points. Near the edges the fit misses a point that is left out of it by about 12 meV, on average.", "The bands have a gap of 2.29 eV, against a gap of 1.44 eV in r²SCAN with spin–orbit coupling.", "Within 0.3 eV of their top, the valence bands have maxima at a point near k = (0.49, 0.01, 0.01) (2 valleys), at a point near k = (0.52, 0, 1) (2 valleys, 0.04 eV lower), at a point near k = (0.46, 0.61, 0.01) (4 valleys, 0.15 eV lower) and at the zone-boundary point k = (0.5, 0.5, 0.5) (2 valleys, 0.22 eV lower). Here k is in the reciprocal axes of the conventional cell. Valleys with a barrier of under 15 meV between them count as one. Where two bands cross, the interpolation can make the crossing look like a valley.", "The sums count the calculated bands' states within 1.2 eV of the band edges, with BoltzTraP2's limit on the Fermi function's argument (fd._FD_XMAX) set to 60. For the second set, our script finds the mean squared velocity at each energy in bins of 0.005 meV, on up to eight randomly shifted k-meshes.", "BoltzTraP2 interpolated the bands from 257 k-points that symmetry leaves distinct, and misses further points near the edges by about 4 meV. The crystal's lattice planes lie up to 11.2 Å apart, so each k-point near a band edge was put on a line of 16 across the zone, at right angles to those planes. As a check, the sums were repeated with lines of half as many, and with a Fourier series that is smoother from one line to the next, each time with other random shifts. That changes the given tables of Seebeck coefficients and conductivities by 3% or less, with a coefficient's size taken as at least 86 μV/K and at most 500.", "The values without an axis are for grains of all orientations side by side. It can conduct under 5% as well along c as it does at best, so the coefficient there is of little use.", "The highest power factor is sought among the dopings of 10¹⁷ to 10²¹ per cm³ that give the coefficient the carriers' own sign, and leave the Fermi level within 0.5 eV of the gap. At 900 K it is still rising at one of those limits."]}, "run_times": {"this_property": ["r²SCAN single point (16 atoms, 30 k-points): 10 s on 4 vCPUs (AMD EPYC).", "r²SCAN single point (16 atoms, 160 k-points): 11 s on 16 vCPUs (AMD EPYC).", "r²SCAN single point with band energies (16 atoms, 30 k-points, bands at 43 k-points): 10 s on 16 vCPUs (AMD EPYC).", "r²SCAN single point with band energies, 2 runs (16 atoms, 30 k-points): 21 s (bands at 28 k-points) and 23 s (bands at 30 k-points) on 4 vCPUs (AMD EPYC).", "r²SCAN+SOC single point with band energies, 4 runs (16 atoms, 30 k-points): from 11 s (bands at 4 k-points) to 51 s (bands at 94 k-points) on 16 vCPUs, summing to 1.7 min.", "Gaussian-process model of a hybrid's correction to the bands, 4 runs: 1 to 3 s each on 4 vCPUs (Intel Xeon), summing to 8 s.", "HSE06+SOC single point with band energies, 3 runs (16 atoms, 12 k-points, light settings): from 64 s (bands at 12 k-points) to 1.8 min (bands at 18 k-points) on 32 vCPUs (AMD EPYC), summing to 4.3 min.", "r²SCAN+SOC single point with band energies, 2 runs (16 atoms, 30 k-points, bands at 86 k-points): 54 to 56 s each on 16 vCPUs (Intel Xeon).", "BoltzTraP2, band interpolation and Boltzmann transport, 3 runs (16 atoms, 16 bands): from 10 s (136 irreducible k-points) to 14 s (257 irreducible k-points) on 4 vCPUs (Intel Xeon), summing to 37 s.", "BoltzTraP2, band interpolation and search for valleys (16 atoms, 16 bands, 91 irreducible k-points): 2 s on 4 vCPUs (Intel Xeon).", "Together these used 3.4 vCPU-hours."]}}